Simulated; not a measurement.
{"formula": "CuAlO(AsO4)", "space_group": "P2_1/c", "property": "magnetic ground state among collinear orders", "method": {"name": "r²SCAN", "program": "dft", "known_error": "On insulators without a U in our tests, it told rightly whether a magnet has a net moment or is an antiferromagnet in 124 of 135, missed measured ordered moments by 0.4 μB on average, and gave an order to 9 of 22 that really have none. Its competing phases and elements may have used one too. Put on one zero, their energies agreed within 0.13 meV per atom in nine of ten, but about one magnetic run in fifty ended in another state."}, "notes": ["The moments are spins alone, and a site's is that within a sphere whose radius is about 0.4 of its atom's shortest bond.", "A label such as O1 counts that element's sites, in the structure's order."], "caution": "Some of these results are doubtful; see the notes after them.", "structure": {"cell": {"a": 7.331, "b": 10.206, "c": 5.642, "beta": 100.26}, "sites": [["Cu", "4e", 0.0395, 0.1403, 0.0898], ["Al", "4e", 0.3535, 0.178, 0.5632], ["As", "4e", 0.2267, 0.6099, 0.9222], ["O", "4e", 0.0678, 0.6941, 0.0416], ["O", "4e", 0.1279, 0.5406, 0.6533], ["O", "4e", 0.2632, 0.2224, 0.2661], ["O", "4e", 0.3045, 0.0125, 0.6131], ["O", "4e", 0.405, 0.7032, 0.8757]], "relaxed_in": "r²SCAN", "starting_structure": "a measured one from the Crystallography Open Database"}, "values": {"magnetic_order": "antiferromagnetic", "kind_of_order_is_decided_in_this_method": true, "net_moment_μB_per_formula_unit": 0.0, "site_moments_μB": {"Cu": [0.7, -0.7], "O1": [0.06, -0.06], "O3": [0.06, -0.06]}, "list_of_orders": [{"order": "the ground state's order (spins opposed in all of the Cu–Cu pairs at 3.03 Å, none at 3.61 Å, none at 7.33 Å and all at 7.43 Å)", "energy_meV_per_magnetic_atom": -19.0}, {"order": "spins opposed in all of the Cu–Cu pairs at 3.03 Å, half at 3.61 Å, all at 7.33 Å and none at 7.43 Å", "energy_meV_per_magnetic_atom": -18.6}, {"order": "spins opposed in all of the Cu–Cu pairs at 3.03 Å, none at 3.61 Å, all at 7.33 Å and all at 7.43 Å", "energy_meV_per_magnetic_atom": -18.5}, {"order": "spins opposed in all of the Cu–Cu pairs at 3.03 Å, half at 3.61 Å, none at 7.33 Å and all at 7.43 Å", "energy_meV_per_magnetic_atom": -18.2}, {"order": "parallel spins", "energy_meV_per_magnetic_atom": 0}]}, "ground_state": {"method": "r²SCAN", "program": "dft", "energy_above_hull_meV_per_atom": 0}, "notes_on_the_results": {"notes": ["By their coarse meshes of k-points, the list's energies can be several meV off.", "Spins are opposed in all of the Cu–Cu pairs at 3.06 Å and in none at 3.60 Å. The spins form (010) layers 2.2 to 2.9 Å apart, two up and two down.", "This is the lowest state found from 15 collinear starts. The list's distances and energies, per Cu, are from rougher runs with fewer k-points, on the structure relaxed from parallel spins. With the two compared states relaxed and with the full k-points, this state lies 21 meV per Cu below parallel spins. The list leaves out further states, from −18.2 up.", "Without a U, the gap in r²SCAN of a compound with moments on an open d shell can be several times too narrow."]}}